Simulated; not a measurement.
{"formula": "NaTlZrF6", "space_group": "P-31c", "property": "band gap", "method": {"name": "HSE06, without phonons or spin–orbit coupling, but for the values that name the coupling", "program": "dft", "known_error": "In our tests on ten halides of Tl or Pb, HSE06 without spin–orbit coupling missed the measured gap by 0.3 eV on average, either way."}, "notes": ["The change that spin–orbit coupling makes to the gap is from HSE06 made self-consistent with it.", "In our tests on five halides of Tl or Pb, HSE06's gap with the coupling was 0.4 to 1.0 eV narrower than the measured one."], "structure": {"cell": {"a": 5.864, "c": 11.368}, "sites": [["Na", "2c", "1/3", "2/3", 0.25], ["Tl", "2b", 0, 0, 0], ["Zr", "2d", "2/3", "1/3", 0.25], ["F", "12i", 0.0348, 0.3966, 0.6507]], "relaxed_in": "r²SCAN", "starting_structure": "a calculated one from the Alexandria database"}, "values": {"band_gap_eV": 6.75, "gap_type": "direct", "valence_top_at": "Γ", "conduction_bottom_at": "Γ", "least_direct_gap_eV": 6.75, "band_gap_with_spin_orbit_eV": 6.47, "least_direct_gap_with_spin_orbit_eV": 6.47}, "ground_state": {"method": "r²SCAN", "program": "dft", "energy_above_hull_meV_per_atom": 42, "band_gap_eV": 5.97, "band_gap_with_spin_orbit_eV": 5.67, "magnetic_order": "none"}, "run_times": {"this_property": ["HSE06 single point with band energies (18 atoms, 32 k-points, bands at 2 k-points): 17 s on 16 vCPUs (AMD EPYC).", "HSE06 single point (18 atoms, 12 k-points): 6 s on 16 vCPUs (AMD EPYC).", "HSE06+SOC single point (18 atoms, 12 k-points): 67 s on 16 vCPUs (Intel Xeon).", "Together these used 24 vCPU-minutes."]}}